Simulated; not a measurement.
{"formula": "CsBSe3", "space_group": "P2_1/c", "property": "Bader charges", "method": {"name": "r²SCAN+rVV10, with Bader's analysis of the density", "program": "our DFT code", "known_error": "In our tests on over 100 crystals, our DFT code's and VASP's mean charges of an element differed by 0.01 e in the median, and by about 0.3 e at most, in perchlorates, where our DFT code's match a calculation with all the electrons."}, "notes": ["Sites are numbered by element in the order of the structure's list, and are given only where an element's atoms differ by 0.05 e or more.", "A Bader charge is not an oxidation state: in a salt it's usually smaller, and in an alloy it also counts how the atoms share the space.", "Our own script averages the atoms' charges, and gives any maximum of the density on a bond between two like atoms of a non-metal or metalloid to those atoms.", "The remaining notes are on the crystal's structure and ground state.", "The gap in r²SCAN+rVV10 is typically 20 to 30% too narrow, by our tests."], "structure": {"cell": {"a": 7.515, "b": 12.747, "c": 6.162, "beta": 107.02}, "sites": [["Cs", "4e", 0.241, 0.0768, 0.2879], ["B", "4e", 0.2011, 0.7297, 0.1542], ["Se", "4e", 0.0437, 0.6935, 0.8315], ["Se", "4e", 0.2959, 0.5923, 0.3189], ["Se", "4e", 0.4382, 0.6824, 0.6622]], "relaxed_in": "r²SCAN+rVV10", "starting_structure": "a measured one from the Crystallography Open Database"}, "values": {"mean_charges_e": {"Cs": 0.81, "B": 0.84, "Se": -0.55}, "charges_of_unlike_sites_e": {"Se1": -0.75, "Se2": -0.48, "Se3": -0.41}, "mean_basin_volumes_Å3": {"Cs": 38.0, "B": 6.5, "Se": 32.2}}, "ground_state": {"method": "r²SCAN+rVV10", "program": "our DFT code", "energy_above_hull_meV_per_atom": 0, "magnetic_order": "none"}, "run_times": {"this_property": ["Our DFT code, r²SCAN+rVV10 single point with Bader charges (20 atoms, 90 k-points): 24 s on 16 vCPUs (AMD EPYC)."]}}